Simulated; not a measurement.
{"formula": "K2ReF6", "space_group": "P-3m1", "property": "magnetic ordering temperature, exchange couplings and magnons", "method": {"name": "r²SCAN fit to collinear orders' energies, with a classical Monte Carlo", "program": "Our DFT code and UppASD 6.0.2", "known_error": "On insulators in our tests, it came within a quarter of the measured ordering temperature for 8 of 17, and was mostly too high."}, "notes": ["These values belong to the calculated collinear order, which may well not be the real one, and another order would have others.", "The couplings are from the energies of collinear orders, with the relaxed crystal held. 14 runs were made, in cells of up to 36 atoms. The k-meshes have 18 to 36 points.", "The model leaves out anisotropy, which can hold a collinear order against a small gain.", "The Curie–Weiss temperature is much rougher than an ordering temperature, and can have the wrong sign where couplings compete.", "A coupling's neighbours are the number of such pairs that an atom of its first site has, on average.", "With the same couplings, quantum spins S would have mean-field and Curie–Weiss temperatures (S + 1)/S times as large as these classical ones.", "The values leave out spin–orbit coupling.", "The remaining notes are on the crystal's structure and ground state.", "With spin–orbit coupling a gap in r²SCAN is usually too narrow, so it needn't be nearer the real one than the gap without.", "The magnetic orders were compared without spin–orbit coupling, which is strong on Re, and can change which is lowest.", "r²SCAN can choose the wrong magnetic order, or give one to a crystal that really has none."], "caution": "Some of these results are doubtful; see the notes after them.", "structure": {"cell": {"a": 5.851, "c": 4.523}, "sites": [["K", "2d", "1/3", "2/3", 0.2909], ["Re", "1a", 0, 0, 0], ["F", "6i", 0.164, 0.836, 0.7699]], "relaxed_in": "r²SCAN", "starting_structure": "a measured one from the Crystallography Open Database"}, "values": {"neel_temperature_K": null, "mean_field_temperature_K": null, "curie_weiss_temperature_K": -9.6, "model_keeps_the_order": false, "magnon_bandwidth_meV": null, "mean_spins_with_what_they_induce_μB": {"Re": 3.0}, "chief_couplings": [{"pair": "Re–Re", "distance_Å": 4.52, "neighbours": 2, "spins": "opposed", "J_meV": -0.38}, {"pair": "Re–Re", "distance_Å": 5.85, "neighbours": 6, "spins": "67% opposed", "J_meV": -0.29}, {"pair": "Re–Re", "distance_Å": 7.4, "neighbours": 12, "spins": "33% opposed", "J_meV": 0.0}]}, "ground_state": {"method": "r²SCAN", "program": "our DFT code", "energy_above_hull_meV_per_atom": 0, "magnetic_order": "antiferromagnetic"}, "notes_on_the_results": {"notes": ["They are fitted to E = −Σ J e·e over pairs of unit vectors, so a positive J favours parallel spins. There are 4 couplings, out to 9.0 Å, which take in those of longer bonds. Of the couplings, 1 is too small to tell from none, and taken as none. The fit misses the energies by 0.00 meV per spin, where those energies span 1.9 meV per spin.", "All of one atom's couplings add up to: Re +1.32 meV. In such a sum each counts as positive where it favours this order. In the model, parallel spins lie 1.9 meV per spin above this order, with the structure held.", "Cooled in UppASD, the model ends in a spiral or canted state, 0.14 meV per spin below this order. That gain is 17.7% of the cooled state's energy. In that state the Re–Re pairs at 5.85 Å that are parallel in this order have a mean cosine of −0.50, and the Re–Re pairs at 5.85 Å that are opposed in this order have a mean cosine of −0.50.", "In a classical Monte Carlo (UppASD) the cooled state orders at 3.6 K, against 6.2 K in mean field. Since that state isn't the collinear order that was calculated, neither of its temperatures is given as a value.", "The remaining notes are on the crystal's structure and ground state.", "Only estimates put some other structures of this formula higher, so one may still be lower. They rest partly on stored DFT results in our DFT code's r²SCAN+rVV10 and VASP's r²SCAN, shifted by a fit to the scale of our DFT code's r²SCAN, and partly on a structure that a learned potential relaxed, and DFT didn't.", "Without a U, the gap in r²SCAN of a compound with moments on an open d shell can be several times too narrow."]}, "run_times": {"this_property": ["Our DFT code, r²SCAN single point, 6 runs (18 atoms, 36 k-points, spin-polarised): 11 to 16 s each on 4 vCPUs (AMD EPYC), summing to 78 s.", "Our DFT code, r²SCAN single point, 8 runs (36 atoms, spin-polarised): from 8 s (36 k-points) to 12 s (18 k-points) on 16 vCPUs (AMD EPYC), summing to 81 s.", "UppASD, classical Heisenberg Monte Carlo temperature scan with the model's ground state (2 spins and 20 couplings per cell, supercells of some thousands of spins): 25 s on 16 vCPUs (AMD EPYC).", "Together these used 33 vCPU-minutes."]}}